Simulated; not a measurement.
{"formula": "ZrAu2Al2", "space_group": "P4/nmm", "property": "optical response and colour of a metal", "method": {"name": "r²SCAN", "program": "dft", "known_error": "In our tests on 21 metals, its reflectance near 633 nm missed the measured one by 4 percentage points in the median, but by 19 to 28 in copper, TiN and AuAl₂, and in an earlier test by 38 in VN."}, "notes": ["The spectrum is that of independent particles, without local fields or spin–orbit coupling. The free electrons' damping isn't calculated, but taken as 0.1 eV. The transitions between bands are smeared by 0.1 eV, and their lifetimes, which would smooth peaks and dips, are left out.", "A reflectance is a flat surface's at normal incidence, and the colour is that of its mirror reflection in daylight. They and ε are means over polarisations. The film is free-standing and has that mean ε, and the sunlight is AM1.5G. The sphere is far smaller than the wavelength, and a value for a range is a mean over photon energy. The dip is the lowest clear local minimum from 390 to 750 nm, and its place is only rough.", "r²SCAN puts the filled d bands of Au too high, so any transitions from them begin too low, in a true metal by some tenths of an eV.", "The lowest plasmon is taken as the first energy at which ε₁ rises through zero with an ε₂ under 2, or under 5 if that zero is sharp. The strongest peak of energy loss can lie far higher. Over 8 eV ε₁ often grazes zero, so the plasmon can be many eV wide, and another zero could have counted. Its energy hasn't been tested against measurement."], "structure": {"origin_choice": 2, "cell": {"a": 4.102, "c": 10.784}, "sites": [["Zr", "2c", 0.25, 0.25, 0.2448], ["Au", "2a", 0.75, 0.25, 0], ["Au", "2c", 0.25, 0.25, 0.6395], ["Al", "2b", 0.75, 0.25, 0.5], ["Al", "2c", 0.25, 0.25, 0.8612]], "relaxed_in": "r²SCAN", "starting_structure": "a calculated one from the Alexandria database"}, "values": {"unscreened_plasma_energy_of_free_electrons_eV": 4.42, "least_unscreened_plasma_energy_over_polarisations_eV": 3.87, "polarisation_of_plasmon_and_onset": "across c", "lowest_plasmon_eV": 12.72, "interband_onset_eV": null, "reflectance_percent": {"450 nm": 46, "550 nm": 48, "633 nm": 47, "650 nm": 48}, "permittivity_at_633_nm": {"ε1": 3.3, "ε2": 16}, "dip_in_reflectance": {"wavelength_nm": 460, "reflectance_percent": 46}, "interband_ε2": {"0.5 eV": 51, "0.75 eV": 40, "1 eV": 26, "1.25 eV": 17, "1.5 eV": 18, "2 eV": 16, "3 eV": 18, "5 eV": 7.4}, "colour_CIELAB": {"L*": 75, "a*": -1, "b*": 1, "C*": 1}, "sunlight_absorbed_by_an_opaque_piece_percent": 45, "daylight_through_a_10_nm_film_percent": 26, "width_of_hyperbolic_range_eV": 0.0, "absorption_of_a_small_sphere_in_water_um2_per_um3": {"400 to 700 nm": 13, "700 to 1350 nm": 7.0}, "mean_interband_ε2_from_800_to_2500_nm": 29}, "ground_state": {"method": "r²SCAN", "program": "dft", "energy_above_hull_meV_per_atom": 53, "magnetic_order": "none"}, "notes_on_the_results": {"notes": ["The free electrons' plasma energy is 4.42 eV (4.7 across c and 3.9 along c). The plasmon is given for light polarised across c, where the crystal conducts best. That polarisation's ε₁ first rises through zero at 1.39 eV, but with an ε₂ of 16 that is too damped to count as a plasmon. The lowest zero that is sharp, or has little loss, is the plasmon at 12.72 eV.", "For light polarised across c, the ε₂ of the transitions between bands is already over 1 at 0.3 eV, the lowest energy that is looked at, so no onset is given. A clear window, in which it stays under 1 just above the plasmon, is looked for only where the plasmon lies under 5 eV.", "At 633 nm, depending on the polarisation, it reflects 46% across c and 51% along c, a contrast of 5 points.", "The absorption of a small sphere of it in water has no strong, clear peak between 0.5 and 5 eV, but rises to 70 μm² per μm³ by 5 eV. The sphere's plasmon needs ε₁ near −3.5 and a small ε₂."]}, "run_times": {"this_property": ["r²SCAN single point with independent-particle optics (10 atoms, 324 k-points, 162-point k-mesh for the optics, 122 bands, k·p interpolation between the k-points): 64 s on 4 vCPUs (AMD EPYC)."]}}